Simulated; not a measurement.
{"formula": "P2N7H12Br", "space_group": "P-1", "property": "refractive index and optical absorption", "method": {"name": "r²SCAN+rVV10 by independent particles, moved to HSE06's gap, without excitons, local fields, phonons or spin–orbit coupling", "program": "dft", "known_error": "In our tests on three crystals of molecules or rare-gas atoms the refractive index was 6 to 9% too high, partly because their relaxed cells are denser than the measured ones."}, "notes": ["The onsets rest on HSE06's gap, which is too narrow in such crystals, and leave out excitons, which lower a real edge and so take back much of that error, or reverse it. In our two tests, that gap lay 0.3 and 0.4 eV above the measured edge of absorption.", "The remaining notes are on the crystal's structure and ground state.", "In a crystal of molecules, the gap in r²SCAN+rVV10 was typically 35 to 45% narrower than by G₀W₀ in our tests."], "structure": {"cell": {"a": 5.799, "b": 7.336, "c": 10.902, "alpha": 107.21, "beta": 104.43, "gamma": 90.58}, "sites": [["P", "2i", 0.0894, 0.3663, 0.1996], ["P", "2i", 0.2814, 0.6949, 0.4367], ["N", "2i", 0.1487, 0.1439, 0.1638], ["N", "2i", 0.1394, 0.4917, 0.3525], ["N", "2i", 0.1835, 0.8541, 0.3631], ["N", "2i", 0.201, 0.658, 0.8581], ["N", "2i", 0.2619, 0.7193, 0.5871], ["N", "2i", 0.2592, 0.4588, 0.1295], ["N", "2i", 0.428, 0.2628, 0.5402], ["H", "2i", 0.026, 0.0427, 0.1613], ["H", "2i", 0.0066, 0.8448, 0.3159], ["H", "2i", 0.1234, 0.6452, 0.5983], ["H", "2i", 0.2977, 0.5482, 0.8266], ["H", "2i", 0.2826, 0.7477, 0.95], ["H", "2i", 0.2613, 0.9908, 0.4067], ["H", "2i", 0.2596, 0.3863, 0.0342], ["H", "2i", 0.3159, 0.1037, 0.1664], ["H", "2i", 0.3165, 0.8469, 0.6598], ["H", "2i", 0.2839, 0.6032, 0.152], ["H", "2i", 0.3219, 0.3386, 0.4874], ["H", "2i", 0.3782, 0.257, 0.6223], ["Br", "2i", 0.3655, 0.1535, 0.837]], "relaxed_in": "r²SCAN+rVV10", "starting_structure": "a calculated one from the Materials Project"}, "values": {"refractive_index_at_long_wavelengths": 1.66, "electronic_permittivity": 2.76, "refractive_index_at_589_nm": 1.68, "refractive_index_at_589_nm_by_polarisation": {"at 40° from b": 1.65, "at 22° from c": 1.67, "at 57° from b": 1.72}, "birefringence_at_long_wavelengths": 0.06, "birefringence_at_589_nm": 0.062, "abbe_number": 52, "onset_of_direct_absorption_at_1_per_μm_eV": 6.45, "onset_above_band_gap_eV": 0.45, "onset_of_direct_absorption_at_10_per_μm_eV": 7.29, "direct_absorption_at_589_nm_per_μm": 0, "efficiency_of_an_ideal_solar_cell_0.5_μm_thick_by_direct_absorption_percent": 0.0}, "ground_state": {"method": "r²SCAN+rVV10", "program": "dft", "energy_above_hull_meV_per_atom": 9, "magnetic_order": "none"}, "notes_on_the_results": {"notes": ["Every transition is moved up by 0.99 eV, which makes the least direct gap 6.00 eV, as in HSE06. That is also its band gap.", "The transition across r²SCAN+rVV10's least direct gap, at Γ, is forbidden or nearly so: its Kane energy 2|p|²/m is under 0.01 eV. The first transition at that point whose mean Kane energy is 1 eV or more lies 0.54 eV higher.", "Direct absorption that is under 1 per μm, but can still matter in a thick piece, begins at the least direct gap of 6.00 eV.", "Some polarisation reaches 1 per μm at 6.17 eV, and at 6.75 eV all of them do, a spread of 0.58 eV. The first polarisation lies at 19° from b and the last at 45° from a, 77° apart.", "Up to 13 eV, the mean ε₂, smoothed by 0.1 eV, has a peak of 3.7 at 10.1 eV."]}, "run_times": {"this_property": ["HSE06 single point with band energies (44 atoms, 18 k-points, bands at 6 k-points): 22 s on 16 vCPUs (AMD EPYC).", "r²SCAN+rVV10 single point with independent-particle optics (44 atoms, 48 k-points, 169 bands, k·p interpolation between the k-points): 38 s on 16 vCPUs (AMD EPYC).", "r²SCAN+rVV10 single point with independent-particle optics (44 atoms, 48 k-points, 1 k-point for the optics, 71 empty bands): 24 s on 16 vCPUs (AMD EPYC).", "Together these used 22 vCPU-minutes."]}}